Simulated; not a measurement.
{"formula": "CdMnSnCl6", "space_group": "P-31c", "property": "magnetic ground state among collinear orders", "method": {"name": "r²SCAN+U+rVV10 (U = 1.7 eV on Mn)", "program": "dft", "known_error": "On oxides and halides with a U in our tests, it told rightly whether a magnet has a net moment or is an antiferromagnet in 158 of 184, missed measured ordered moments by 0.3 μB on average, and gave an order to 10 of 11 that really have none. Its competing phases and elements may have used any of our builds. Put on one zero, their energies agreed within 0.13 meV per atom in nine of ten, but about one magnetic run in fifty ended in another state."}, "notes": ["The moments are spins alone, and a site's is that within a sphere whose radius is about 0.4 of its atom's shortest bond.", "The values with spin–orbit coupling rest on a further run, with no atom moved and the spins started along c. All the others leave it out.", "In our tests on five chlorides and bromides, the gap in r²SCAN with a U was up to 1.5 eV too narrow.", "With spin–orbit coupling a gap in r²SCAN+U+rVV10 is usually too narrow, so it needn't be nearer the real one than the gap without."], "caution": "Some of these results are doubtful; see the notes after them.", "values": {"magnetic_order": "antiferromagnetic", "kind_of_order_is_decided_in_this_method": true, "net_moment_μB_per_formula_unit": 0.0, "site_moments_μB": {"Mn": [4.49, -4.49]}, "with_spin_orbit": {"sizes_of_spin_moments_μB": {"Mn": 4.49}}, "without_it_on_the_same_k_points": {"sizes_of_spin_moments_μB": {"Mn": 4.49}}, "list_of_orders": [{"order": "spins opposed in 2/3 of the Mn–Mn pairs at 6.61 Å and 1/3 at 7.19 Å", "energy_meV_per_magnetic_atom": -1.0}, {"order": "the ground state's order (spins opposed in none of the Mn–Mn pairs at 6.61 Å and all at 7.19 Å)", "energy_meV_per_magnetic_atom": -0.9}, {"order": "spins opposed in 2/3 of the Mn–Mn pairs at 6.61 Å and half at 7.19 Å", "energy_meV_per_magnetic_atom": -0.6}, {"order": "spins opposed in none of the Mn–Mn pairs at 6.61 Å and half at 7.19 Å", "energy_meV_per_magnetic_atom": -0.5}, {"order": "parallel spins", "energy_meV_per_magnetic_atom": 0}]}, "structure": {"cell": {"a": 6.607, "c": 12.178}, "sites": [["Cd", "2c", "1/3", "2/3", 0.25], ["Mn", "2d", "2/3", "1/3", 0.25], ["Sn", "2b", 0, 0, 0], ["Cl", "12i", 0.01, 0.3615, 0.6306]], "relaxed_in": "r²SCAN+U+rVV10 (U = 1.7 eV on Mn)", "starting_structure": "a calculated one from the Alexandria database"}, "ground_state": {"method": "r²SCAN+U+rVV10", "program": "dft", "energy_above_hull_meV_per_atom": 27}, "notes_on_the_results": {"notes": ["By their coarse meshes of k-points, the list's energies can be several meV off.", "Spins are parallel out to 6.61 Å, and opposed in all of the Mn–Mn pairs at 7.19 Å and in all at 9.76 Å. The spins form alternating (001) layers, 6.1 Å apart. With its spins parallel, the net moment is 5.00 μB per formula unit, which counts the spin outside the spheres too.", "This is the lowest state found from six collinear starts. The list's distances and energies, per Mn, are from rougher runs with fewer k-points, on the structure relaxed from parallel spins. With the full k-points, and relaxed only where that promised a gain, this state lies 0.9 meV per Mn below parallel spins. Relaxing this order promised next to no gain, so its structure is the one to which the parallel start relaxed. The order that is lowest in the list has no final run to set against this one, so the pattern of the opposed spins is in doubt. The list leaves out further states, from −0.2 up."]}}